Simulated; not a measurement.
{"formula": "YHfCu10", "space_group": "Pmmm", "property": "plasma frequency and Fermi velocity", "method": {"name": "r²SCAN", "program": "The DFT code and BoltzTraP2 26.3.1", "known_error": "In our tests on 28 metals, its plasma frequencies missed the measured ones by 13% in the median and were mostly too high, most of all in the magnets Fe and FeSn, at 1.7 and 2.6 times the measured."}, "notes": ["BoltzTraP2 interpolated the bands from 1368 irreducible k-points. The sums over the Fermi surface are at 300 K, without spin–orbit coupling. The plasma frequency is Drude's, unscreened. All electrons are taken to have one mean free path λ, which isn't calculated. Correlations that make electrons heavier are left out."], "values": {"plasma_frequency_eV": 5.0, "rms_fermi_velocity_1e5_m_per_s": 4.67, "resistivity_times_mean_free_path_1e-16_ohm_m2": 9.91, "lowest_plasma_frequency_eV": 4.23, "highest_plasma_frequency_eV": 6.24, "resistivity_times_mean_free_path_along_best_axis_1e-16_ohm_m2": 6.74, "resistivity_times_mean_free_path_along_worst_axis_1e-16_ohm_m2": 13.2}, "structure": {"cell": {"a": 4.045, "b": 4.887, "c": 8.494}, "sites": [["Y", "1a", 0, 0, 0], ["Hf", "1g", 0, 0.5, 0.5], ["Cu", "1d", 0.5, 0, 0.5], ["Cu", "1f", 0.5, 0.5, 0], ["Cu", "2q", 0, 0, 0.3402], ["Cu", "2r", 0, 0.5, 0.1754], ["Cu", "4v", 0.5, 0.2543, 0.2576]], "relaxed_in": "r²SCAN", "starting_structure": "a calculated one from the Alexandria database"}, "ground_state": {"method": "r²SCAN", "program": "dft", "energy_above_hull_meV_per_atom": 54, "magnetic_order": "none"}, "notes_on_the_results": {"notes": ["The plasma frequency is 6.24 eV along a, 4.27 along c and 4.23 along b, with a root mean square of 5.00. On their own k-mesh, these sums have 0.61 states per eV and atom at the Fermi level.", "The resistivity times λ is 6.74 × 10⁻¹⁶ Ω m² along a, 12.7 along b and 13.2 along c, with a harmonic mean of 9.91."]}, "run_times": {"this_property": ["r²SCAN single point with band energies, 8 runs (12 atoms, 252 k-points): from 6 s (bands at 92 k-points) to 37 s (bands at 320 k-points) on 16 vCPUs, summing to 2.0 min.", "BoltzTraP2, band interpolation and Boltzmann transport, 4 runs (12 atoms): from 5 s (10 bands, 92 irreducible k-points) to 14 s (10 bands, 1,368 irreducible k-points) on 4 vCPUs (Intel Xeon), summing to 32 s.", "Together these used 34 vCPU-minutes."]}}